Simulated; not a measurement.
{"formula": "Al8Ge", "space_group": "I4/mmm", "property": "orbital make-up of the electronic states", "method": {"name": "r²SCAN, with Löwdin's projections of the states", "program": "our DFT code", "known_error": "In our tests on 61 crystals, our DFT code and VASP agreed within 0.05 eV on a centre and 1 point on a share nine times in ten, but another choice of orbitals often changes a share by 10 to 60% of itself, and typically moves a centre by 0.1 eV, or by 0.3 for an early metal's d and 0.7 for a metal's p."}, "notes": ["Our DFT code projects the states on free atoms' orbitals, made orthogonal by Löwdin's method, and our own script averages over energy, so counts and shares are approximate.", "A shell's centre is the mean energy of the middle 80% of its filled states, over all its element's atoms, and its marks are the means around their 10% and 90% points. Its count includes its share of the bonds, so a formally empty shell has one too.", "Energies are from the Fermi level, and states are counted down to −17 eV. A shell may have gaps between its marks, so its centre is a mean and needn't be a level. Weight in a distant band can pull a mark far out, and the centre too.", "Densities of states are of both spins, and are converged to about 5%, except beside narrow peaks and in dips. Those at the Fermi level are averaged over about 0.1 eV, so beside a steep edge they take in its tail.", "The rest of the states lies in shells that aren't named, such as most elements' outer s, or in no orbital, as between the atoms."], "values": {"filled_shells": {"Al 3p": {"electrons_per_atom": 2.0, "centre_eV": -4.64, "lower_mark_eV": -9.6, "upper_mark_eV": -0.9}, "Ge 4s": {"electrons_per_atom": 1.5, "centre_eV": -7.65, "lower_mark_eV": -11.8, "upper_mark_eV": -1.5}, "Ge 4p": {"electrons_per_atom": 2.6, "centre_eV": -4.32, "lower_mark_eV": -8.4, "upper_mark_eV": -0.9}}, "states_at_the_fermi_level_per_eV_per_atom": 0.37, "mean_states_per_eV_per_atom_in_ranges_from_the_fermi_level": {"−1.5 to 0 eV": 0.36, "−0.3 to 0 eV": 0.37, "0 to 0.3 eV": 0.38, "0 to 1.5 eV": 0.39}, "shares_at_the_fermi_level_percent": {"Al 3p": 56, "Ge 4p": 9, "Ge 4s": 3, "the rest": 32}, "states_at_the_fermi_level_per_eV_per_atom_of_its_element": {"Al 3p": 0.23, "Ge 4s": 0.095, "Ge 4p": 0.3}}, "structure": {"cell": {"a": 8.491, "c": 4.024}, "sites": [["Al", "8h", 0.3313, 0.3313, 0], ["Al", "8i", 0.335, 0, 0], ["Ge", "2a", 0, 0, 0]], "relaxed_in": "r²SCAN", "starting_structure": "a calculated one from the Alexandria database"}, "ground_state": {"method": "r²SCAN", "program": "our DFT code", "energy_above_hull_meV_per_atom": 68, "magnetic_order": "none"}, "notes_on_the_results": {"notes": ["Within 1.5 eV of the Fermi level the density of states, per eV and atom and averaged over about 0.1 eV, is highest (0.43) at the upper end of that range. Within 1.5 eV of the Fermi level it is lowest (0.33) at −0.65 eV."]}, "run_times": {"this_property": ["Our DFT code, r²SCAN single point with density of states (9 atoms, 10×10×10 k-mesh, 18×18×18 k-mesh for the density of states): 18 s on 16 vCPUs (Intel Xeon)."]}}